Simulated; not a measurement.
{"title": "C (second layer) + Si (top layer) → C (top layer) + Si (second layer), on Si(001)-2×1, strained by −1.5% in its plane", "sort": "direct exchange between the top two layers", "process": "epitaxy on Si from the vapour, or its doping, pretreatment or contamination", "equation": "C (second layer) + Si (top layer) → C (top layer) + Si (second layer)", "surface": "Si(001)-2×1, strained by −1.5% in its plane: rows of dimers, eight to a cell. It is clean.", "series": [{"series": "direct exchange between the top two layers, as the strain changes (dopant: C; crystal: Si; face: (001)-2×1; cover: none)", "what_changes": "the strain", "here": "strained by −1.5% in its plane"}, {"series": "direct exchange between the top two layers, as the dopant changes (crystal: Si; face: (001)-2×1; cover: none; strain: strained by −1.5% in its plane)", "what_changes": "the dopant", "here": "C"}, {"series": "direct exchange between the top two layers, as the cover changes (dopant: C; crystal: Si; face: (001)-2×1; strain: strained by −1.5% in its plane)", "what_changes": "the cover", "here": "none"}], "method": {"slab": "The slab has 7 atomic layers, and was built, before its strain, at the bulk's r²SCAN+rVV10 lattice constants. Its lowest two layers are held, as is the underside's ending of H. The top's reconstruction and cover were chosen, and weren't tested against others. For this record DFT relaxed all but the 64 held atoms of the slab's 144 (Si₁₁₁CH₃₂), in a periodic cell of 15.14 by 15.14 Å at 90° (2.29 nm²) that is 22.5 Å high.", "dft": "Plane-wave PAW DFT in our DFT code, with a cutoff of 510 eV (around which the plane waves fade out), the single k-point (0.25, 0.25), Gaussian smearing of 0.02 eV and a dipole correction. Structures were converged on r²SCAN+rVV10's own forces, to 0.03 eV/Å unless a doubt says otherwise, by our optimiser, in which a learned potential only chooses the next point. Each energy is then a single point with a search for lower electronic states, magnetic ones included. The values in HSE06-D3(BJ), rev-vdW-DF2 and RPBE are such single points on r²SCAN+rVV10's structures, and not those methods' own minima or saddles. RPBE has no dispersion term, so can put a state that dispersion binds, as it does a large adsorbed molecule, far too high.", "search": "Paths were searched with the potential PET-MAD (PET-MAD-S 1.6, learned from r²SCAN without spin), with D3(BJ) added. It relaxed 32 chains of images to 2 given ends, and found 32 paths, repeats included. 3 of the lowest paths were then tried in DFT. The record gives one that runs downhill from the gas if there is one, and otherwise the lowest, preferring those without side reactions. Each saddle has a negative curvature in DFT, and was followed down on both sides. A lower path, or another reaction altogether, may exist.", "zero_point_terms": "They are harmonic, from the vibrations of 7 atoms at and around the reacting bonds, with all the others held. Each is for r²SCAN+rVV10's own states, and needn't suit a method whose value is between others. ", "warnings": "The optimiser's points go through the program's interface for dynamics, which can warn of a trajectory's energy whenever the search jumps to an unrelated structure. A real change of electronic state at a given structure shows against its single point, and is then listed as a doubt."}, "known_errors": ["This sort of step hasn't been checked against measurements. Where 17 of our saddles' energies from the gas were set against experiments, mostly for small molecules on silicon and metals, r²SCAN+rVV10 was off by 0.38 eV on average (70% of their mean size), and too low in 16. On the same structures the error was 0.30 eV (55%) in rev-vdW-DF2, 0.28 eV (51%) in RPBE.", "In 94 random steps of this kind, a second search with two to four times the tries found a path more than 0.1 eV lower, or one with no barrier, in 6, where barriers averaged 1.0 eV. Six slower ones hadn't ended, and neither search can find a mechanism that wasn't among its routes.", "On our structures, mostly of non-metals, VASP's single points repeated 133 of r²SCAN+rVV10's barriers to 0.008 eV on average (1% of their mean size), and 159 reaction energies to 0.012 eV (1%). A finer k-mesh moved such values by under 0.01 eV on average (under 1%), and by 0.17 eV at most.", "Energies are electronic ones, extrapolated to no smearing, with no zero-point, thermal or entropy terms and no spin–orbit coupling. They hold for this slab and coverage, and the slab's size wasn't varied for this case."], "doubts": ["Some of these results are doubtful; see the notes after them."], "reacting_bonds": {"site_and_mechanism": "the two bonded atoms swap places directly, with no adatom or vacancy to help"}, "outcome": "4 saddles were found on the path.", "values": [{"quantity": "barrier", "definition": "The energy of saddle 3 less that of the surface before the step. It's the path's largest rise from a minimum to a later saddle.", "eV": {"r²SCAN+rVV10": 2.19, "HSE06-D3(BJ)": 2.43, "rev-vdW-DF2": 2.18, "RPBE": 2.29}, "agreement": "The slab's 3 methods with dispersion span 0.25 eV, or 11% of r²SCAN+rVV10's value.", "zero_point_term_to_add_eV": {"r²SCAN+rVV10": -0.02}}, {"quantity": "reverse barrier", "definition": "The energy of saddle 3 less that of the path's end. It's the largest such rise on the way back from the path's end.", "eV": {"r²SCAN+rVV10": 2.5, "HSE06-D3(BJ)": 2.7, "rev-vdW-DF2": 2.34, "RPBE": 2.44}, "agreement": "The slab's 3 methods with dispersion span 0.36 eV, or 14% of r²SCAN+rVV10's value.", "zero_point_term_to_add_eV": {"r²SCAN+rVV10": -0.06}}, {"quantity": "reaction energy", "definition": "The energy of the path's end less that of the surface before the step. It's negative where the step releases energy. The product is the minimum in which this path ends, and may not be the lowest.", "eV": {"r²SCAN+rVV10": -0.32, "HSE06-D3(BJ)": -0.27, "rev-vdW-DF2": -0.16, "RPBE": -0.15}, "agreement": "The slab's 3 methods with dispersion agree on the sign, and span 0.16 eV, or 50% of r²SCAN+rVV10's value. RPBE, without dispersion, has the same sign as r²SCAN+rVV10.", "zero_point_term_to_add_eV": {"r²SCAN+rVV10": 0.04}}, {"quantity": "reaction energy to the lowest product found", "definition": "The same equation's energy, to the lowest product of a separate search over sites and conformers, which was built by rule and relaxed by DFT. No path to that product was calculated. This case's series take this value. In it C23 is bonded to Si8, Si19 and Si7; Si7 is bonded to C23, Si11, Si39 and Si38.", "eV": {"r²SCAN+rVV10": -0.48, "HSE06-D3(BJ)": -0.48, "rev-vdW-DF2": -0.34, "RPBE": -0.35}, "agreement": "The slab's 3 methods with dispersion agree on the sign, and span 0.14 eV, or 29% of r²SCAN+rVV10's value. RPBE, without dispersion, has the same sign as r²SCAN+rVV10."}], "rate_constants": {"about": "log₁₀ of rates in s⁻¹ over one saddle at one site, by harmonic transition-state theory. Each takes its method's energies, and r²SCAN+rVV10's quantum vibrations of the atoms that the zero-point terms cover, with those under 50 cm⁻¹ raised to that. The spread is that of the methods with dispersion. It isn't the whole error, since tunnelling, other paths, anharmonic motion and the other atoms' entropy are left out. None is given where a barrier is too low for the theory, or from a molecule that the method binds by under 3kT. They haven't been checked against measurements, and aren't rates of growth or etching.", "tables": [{"of": "From the surface before the step over saddle 3. ", "rates": [{"celsius": 400, "log10_per_second": {"r²SCAN+rVV10": -3.2, "HSE06-D3(BJ)": -5.0, "rev-vdW-DF2": -3.2, "RPBE": -4.0}, "spread_in_decades": 1.8}, {"celsius": 600, "log10_per_second": {"r²SCAN+rVV10": 0.6, "HSE06-D3(BJ)": -0.8, "rev-vdW-DF2": 0.6, "RPBE": 0.0}, "spread_in_decades": 1.4}, {"celsius": 800, "log10_per_second": {"r²SCAN+rVV10": 2.9, "HSE06-D3(BJ)": 1.8, "rev-vdW-DF2": 2.9, "RPBE": 2.4}, "spread_in_decades": 1.1}, {"celsius": 1000, "log10_per_second": {"r²SCAN+rVV10": 4.5, "HSE06-D3(BJ)": 3.6, "rev-vdW-DF2": 4.6, "RPBE": 4.1}, "spread_in_decades": 1.0}]}, {"of": "Backwards from the path's end over saddle 3. ", "rates": [{"celsius": 400, "log10_per_second": {"r²SCAN+rVV10": -5.0, "HSE06-D3(BJ)": -6.4, "rev-vdW-DF2": -3.8, "RPBE": -4.5}, "spread_in_decades": 2.6}, {"celsius": 600, "log10_per_second": {"r²SCAN+rVV10": -0.7, "HSE06-D3(BJ)": -1.8, "rev-vdW-DF2": 0.2, "RPBE": -0.4}, "spread_in_decades": 2.0}, {"celsius": 800, "log10_per_second": {"r²SCAN+rVV10": 2.0, "HSE06-D3(BJ)": 1.1, "rev-vdW-DF2": 2.7, "RPBE": 2.2}, "spread_in_decades": 1.6}, {"celsius": 1000, "log10_per_second": {"r²SCAN+rVV10": 3.8, "HSE06-D3(BJ)": 3.0, "rev-vdW-DF2": 4.4, "RPBE": 4.0}, "spread_in_decades": 1.4}]}]}, "notes": ["HSE06-D3(BJ)'s values are less sure, since the program warned of the surface before the step, saddle 1, saddle 2, saddle 3, intermediate 3, saddle 4 and the path's end (dispersion reference change)."], "states": {"about": "All of these are r²SCAN+rVV10's, unless a key names another method. An atom's number is its place in the cell, and a bonded neighbour is any atom within about 1.3 times the sum of the covalent radii, which at a saddle can be a mere contact. Energies count from the surface before the step, with any arriving gas far away. An imaginary wavenumber is from DFT's curvature along a direction that the optimiser's model gave, so its size is a lower limit. Bader's charges are left out where their basins were doubtful, and on a slab with covalent bonds between like atoms, where their signs can mislead. Löwdin's are on another scale, and are too positive by the electrons that their orbitals miss, as their mean shows. Atoms' moments are Hirshfeld's. A slab's gap and edges are those of the whole thin slab at its k-points, surface states and underside included, so they aren't the material's own. Those points omit Γ, so they can overstate even the slab's gap, and serve only to compare states. The dipole is the whole cell's, and is positive where its positive end is on top.", "in_order": [{"state": "the surface before the step", "is": "a minimum", "energy_eV": 0.0, "bonded_neighbours_Å": {"C23": "Si11 1.91, Si39 1.96, Si38 1.97, Si7 2.05", "Si11": "C23 1.91, Si27 2.34, Si12 2.36"}, "loewdin_charges_e": {"C23": -0.82, "Si11": 0.53, "mean of all atoms": 0.04}, "gap_eV": {"r²SCAN+rVV10": 0.62, "HSE06-D3(BJ)": 1.0}, "band_edges_from_the_vacuum_eV": {"r²SCAN+rVV10": {"highest_filled": -5.34, "lowest_empty": -4.72}, "HSE06-D3(BJ)": {"highest_filled": -5.5, "lowest_empty": -4.5}}, "dipole_e_Å": -0.33}, {"state": "the path's start", "is": "a minimum", "energy_eV": 0.03}, {"state": "saddle 1", "is": "a saddle", "energy_eV": 1.68, "imaginary_wavenumber_per_cm": 165, "bonded_neighbours_Å": {"C23": "Si11 1.82, Si39 1.86, Si38 1.92", "Si11": "C23 1.82, Si27 2.29, Si12 2.33, Si43 2.74, Si59 2.90"}, "loewdin_charges_e": {"C23": -0.77, "Si11": 0.51, "mean of all atoms": 0.04}, "gap_eV": {"r²SCAN+rVV10": 0.57, "HSE06-D3(BJ)": 0.87}, "dipole_e_Å": -0.37, "other_bonds_since_the_reactants": "Si7–Si39 and Si11–Si59 formed, and Si7–C23 and Si39–Si59 parted"}, {"state": "intermediate 1", "is": "a minimum", "energy_eV": 1.34, "other_bonds_since_the_reactants": "Si7–Si39 and C23–Si59 formed, and Si7–C23 and Si39–Si59 parted"}, {"state": "saddle 2", "is": "a saddle", "energy_eV": 2.15, "imaginary_wavenumber_per_cm": 211, "bonded_neighbours_Å": {"C23": "Si11 1.80, Si39 1.83, Si59 1.85", "Si11": "C23 1.80, Si27 2.35, Si12 2.40"}, "loewdin_charges_e": {"C23": -0.76, "Si11": 0.47, "mean of all atoms": 0.04}, "moments_muB": {"cell": 0.0, "Si12": 0.15}, "gap_eV": {"r²SCAN+rVV10": 0.56, "HSE06-D3(BJ)": 0.84}, "dipole_e_Å": -0.28, "other_bonds_since_the_reactants": "Si7–Si39 and C23–Si59 formed, and Si7–C23, C23–Si38 and Si39–Si59 parted"}, {"state": "intermediate 2", "is": "a minimum", "energy_eV": 0.75, "other_bonds_since_the_reactants": "Si7–Si39, Si11–Si38, Si12–C23 and C23–Si59 formed, and Si7–C23, C23–Si38 and Si39–Si59 parted"}, {"state": "saddle 3", "is": "a saddle", "energy_eV": 2.19, "imaginary_wavenumber_per_cm": 326, "bonded_neighbours_Å": {"C23": "Si11 1.83, Si12 1.93, Si59 1.96, Si39 2.31", "Si11": "C23 1.83, Si7 2.29, Si38 2.32, Si39 2.39"}, "loewdin_charges_e": {"C23": -0.78, "Si11": 0.46, "mean of all atoms": 0.04}, "gap_eV": {"r²SCAN+rVV10": 0.36, "HSE06-D3(BJ)": 0.65}, "dipole_e_Å": -0.27, "other_bonds_since_the_reactants": "Si7–Si11, Si7–Si39, Si11–Si38, Si12–C23, Si12–Si27 and C23–Si59 formed, and Si7–C23, Si11–Si12, Si11–Si27, C23–Si38 and Si39–Si59 parted"}, {"state": "intermediate 3", "is": "a minimum", "energy_eV": -0.27, "bonded_neighbours_Å": {"C23": "Si12 1.79, Si11 1.87, Si27 1.88", "Si11": "C23 1.87, Si39 2.34, Si38 2.38, Si7 2.39"}, "loewdin_charges_e": {"C23": -0.83, "Si11": 0.39, "mean of all atoms": 0.04}, "moments_muB": {"cell": 0.0, "Si7": -0.48, "Si8": 0.48}, "gap_eV": {"r²SCAN+rVV10": 0.57, "HSE06-D3(BJ)": 0.92}, "dipole_e_Å": -0.21, "other_bonds_since_the_reactants": "Si7–Si11, Si11–Si38, Si12–C23 and C23–Si27 formed, and Si7–C23, Si11–Si12, Si11–Si27, C23–Si38 and C23–Si39 parted"}, {"state": "saddle 4", "is": "a saddle", "energy_eV": -0.23, "imaginary_wavenumber_per_cm": 164, "bonded_neighbours_Å": {"C23": "Si12 1.79, Si11 1.87, Si27 1.88", "Si11": "C23 1.87, Si39 2.34, Si38 2.39, Si7 2.40"}, "loewdin_charges_e": {"C23": -0.83, "Si11": 0.4, "mean of all atoms": 0.04}, "moments_muB": {"cell": 0.0, "Si7": -0.33, "Si8": 0.32}, "gap_eV": {"r²SCAN+rVV10": 0.47, "HSE06-D3(BJ)": 0.77}, "dipole_e_Å": -0.23, "other_bonds_since_the_reactants": "Si7–Si11, Si11–Si38, Si11–Si39, Si12–C23 and C23–Si27 formed, and Si7–C23, Si11–Si12, Si11–Si27, C23–Si38 and C23–Si39 parted"}, {"state": "the path's end", "is": "a minimum", "energy_eV": -0.32, "bonded_neighbours_Å": {"C23": "Si12 1.78, Si27 1.89, Si11 1.89", "Si11": "C23 1.89, Si39 2.33, Si38 2.39, Si7 2.43"}, "loewdin_charges_e": {"C23": -0.83, "Si11": 0.39, "mean of all atoms": 0.04}, "gap_eV": {"r²SCAN+rVV10": 0.55, "HSE06-D3(BJ)": 0.92}, "dipole_e_Å": -0.26, "other_bonds_since_the_reactants": "Si7–Si11, Si11–Si38, Si11–Si39, Si12–C23 and C23–Si27 formed, and Si7–C23, Si11–Si12, Si11–Si27, C23–Si38 and C23–Si39 parted"}]}, "structures": {"about": "Positions in Å of the reacting groups and the atoms that hold them, with the vacuum along +z. The slab is periodic in its plane, so two bonded atoms may be printed a cell apart. The minima and saddles are r²SCAN+rVV10's.", "the path's start": "Si7 8.25 4.15 14.62; Si11 8.44 7.37 14.31; Si12 10.58 7.49 15.29; C23 7.79 5.73 13.55; Si27 7.60 9.50 13.85; Si38 6.01 5.71 12.67; Si39 9.39 5.65 12.35; Si43 9.43 9.43 12.34; Si59 9.48 7.54 10.99", "saddle 1": "Si7 8.20 3.94 14.91; Si11 8.54 7.56 13.93; Si12 10.51 7.54 15.17; C23 7.83 6.10 13.10; Si27 7.58 9.64 13.84; Si38 6.02 5.79 12.54; Si39 9.27 4.94 12.90; Si43 9.41 9.61 12.34; Si59 9.33 7.64 11.14", "saddle 2": "Si7 8.26 4.15 14.85; Si11 8.35 7.40 14.14; Si12 10.54 7.46 15.11; C23 8.88 6.64 12.59; Si27 7.59 9.60 13.81; Si38 5.87 5.79 12.60; Si39 9.39 4.91 12.89; Si43 9.42 9.61 12.33; Si59 9.38 7.64 11.12", "saddle 3": "Si7 8.47 4.03 14.66; Si11 7.62 5.84 13.54; Si12 9.81 7.67 14.63; C23 8.78 7.18 13.08; Si27 7.84 9.39 13.82; Si38 5.57 5.69 12.46; Si39 9.75 5.11 12.73; Si43 9.48 9.77 12.24; Si59 9.31 7.70 11.27", "saddle 4": "Si7 8.18 3.93 15.11; Si11 7.75 5.92 13.86; Si12 10.15 7.59 14.51; C23 8.37 7.60 14.42; Si27 7.76 9.29 13.87; Si38 5.71 5.73 12.64; Si39 9.45 5.65 12.28; Si43 9.41 9.49 12.25; Si59 9.48 7.56 10.97", "the path's end": "Si7 8.08 3.94 15.33; Si11 7.76 5.86 13.87; Si12 10.14 7.57 14.48; C23 8.36 7.57 14.40; Si27 7.75 9.28 13.87; Si38 5.72 5.72 12.64; Si39 9.42 5.65 12.26; Si43 9.42 9.50 12.26; Si59 9.48 7.57 10.97"}, "notes_on_the_results": {"doubts": ["In at least one state a bare dimer is flat, with opposed spins, where the clean face's are buckled. ", "The program warned of the lowest product in HSE06-D3(BJ) (dispersion reference change)."]}, "run_times": ["r²SCAN+rVV10 relaxation in our DFT code, with the learned potential PET-MAD choosing the steps, 6 runs (144 atoms): 56 to 96 s each on 16 vCPUs (AMD EPYC).", "r²SCAN+rVV10 single point in our DFT code, with a search for lower electronic states, 26 runs (144 atoms): 114 to 860 s each on 16 vCPUs (AMD EPYC, Intel Xeon).", "search for the step's paths with the learned potential PET-MAD and D3(BJ) (144 atoms): 5,460 s on 16 vCPUs (AMD EPYC).", "r²SCAN+rVV10 search for saddles and their ends in our DFT code, with the learned potential PET-MAD choosing the steps, 2 runs (144 atoms): 4,236 to 9,567 s each on 16 vCPUs (AMD EPYC).", "rev-vdW-DF2 single point in our DFT code, with a search for lower electronic states, 2 runs (144 atoms): 87 s each on 16 vCPUs (AMD EPYC).", "RPBE single point in our DFT code, with a search for lower electronic states, 2 runs (144 atoms): 54 to 73 s each on 16 vCPUs (AMD EPYC).", "HSE06-D3(BJ) single point in our DFT code, with a search for lower electronic states, 2 runs (144 atoms): 18 to 28 s each on one H200.", "rev-vdW-DF2 single points on 6 structures in our DFT code, with a search for lower electronic states (144 atoms): 695 s on 16 vCPUs (AMD EPYC).", "RPBE single points on 6 structures in our DFT code, with a search for lower electronic states (144 atoms): 588 s on 16 vCPUs (AMD EPYC).", "HSE06-D3(BJ) single points on 6 structures in our DFT code, with a search for lower electronic states (144 atoms): 122 s on one H200.", "r²SCAN+rVV10 force constants by finite differences in our DFT code, 7 runs (144 atoms): 445 to 7,498 s each on 16 vCPUs (AMD EPYC, Intel Xeon)."]}